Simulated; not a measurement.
{"property": "capture of carriers at a defect's level", "host": "silicon", "formula": "Si", "space_group": "Fd-3m", "defect": "Zn on a site of Si next to an interstitial Si", "symbol": "Zn_Si–Si_i", "level": "(+2/+1)", "series": ["Capture at the levels of Zn_Si–Si_i in silicon", "Capture at the (+2/+1) level of Zn_Si in silicon, alone and with a neighbouring defect", "Capture at the (+2/+1) level of Si_i in silicon, alone and with a neighbouring defect"], "method": "Every value is calculated by DFT, and not measured, in our plane-wave PAW DFT code. Each is under its method's name: the screened hybrid HSE06; DD-r²SCAN, which is r²SCAN with a share of 1/ε∞ = 0.089 of unscreened exact exchange; the middle-range hybrid HISS; or plain r²SCAN, whose gap is too narrow. The cell has 216 sites, on r²SCAN's lattice, with a shifted 2×2×2 k-mesh and smooth cutoffs centred on 300 eV (HSE06 and HISS) and 360 eV (DD-r²SCAN and r²SCAN). Each charge's start came from a search of many sites, shapes and spins in r²SCAN and HSE06, on an earlier build. HSE06 relaxed those starts. To find two states that a downhill path joins, one charge's structure is then given the other charge and relaxed. Each method relaxed both states at those spins, and followed each along the line through the minima, with closed shells kept unpolarised. Lower electronic states were searched for at both minima's structures, and not at the other points. The points take a looser SCF tolerance than the default, which moved a test's energy by under 0.2 meV. Where the carrier leaves its orbital on the defect, the difference of the two curves is extended as a straight line. Levels have Kumagai and Oba's correction (Phys. Rev. B 89, 195205), and count from that method's own band edges. Cross-sections follow Alkauskas, Yan and Van de Walle (Phys. Rev. B 90, 075202), on each method's anharmonic curves. All take HSE06's electron–phonon coupling with the bands within 26 meV of the edge, uncorrected for the cell's charge, and a point charge's Sommerfeld factor at HSE06's harmonic mean mass. That analysis is by our own code. There is no spin–orbit coupling, dispersion term, vibrational entropy or narrowing of the gap by vibrations.", "lab_check": {"result": "This kind missed most of the marks that were set before it was compared with measurements. Only its levels passed. The figures are HSE06's, mostly for Si, Ge and GaN, and no gate oxide or silicon nitride was checked.", "levels": "Passed in HSE06 and DD-r²SCAN, and missed in the other two. 55 of 57 were found, and missed by 0.13 eV on average (10% of the gap), and by up to 0.67. DD-r²SCAN's missed by 0.13, HISS's by 0.18 and r²SCAN's by 0.28. Differences within a host missed by 0.14 eV, which is 90% of their mean size, though those over 0.2 eV had the right sign in 93% of pairs. The only three in oxides (Ga₂O₃ and ZnO) were all about 0.4 eV too shallow (34 to 71% of their depth). HSE06's gaps of GaN and AlN are 8% too narrow, and the other hybrids' 5 to 16% too wide. Oxides' gaps may be further off.", "relaxation_energies": "Missed. 20 were too large by 0.17 eV on average (53% of the measured mean), as an offset and not a factor, and the other hybrids' were larger still. In GaN about 0.07 eV of that comes from how the measured ones are defined. Changes within a host were good to 28%, and those over 0.1 eV had the right sign in 96% of pairs. Ten phonon energies were 37% too low, largely as they leave out the ions beyond the cell.", "light": "Missed. All 16 energies were too low, by 0.45 eV on average (17%; DD-r²SCAN's missed by 12% and HISS's by 11%) and by up to 1.3 in ZnO, though changes over 0.2 eV within a host all had the right sign. Ten widths in GaN were within 11% on average, but their order was unreliable.", "cross_sections": "Missed badly. 30 of 44 got a value. The 16 that release under three times their relaxation energy were off by a median factor of 10, and by up to 10⁵. The other 14 were off by a median factor of about 6,000, and by up to 10¹⁰ or more, nearly all too low, as were all 7 at attractive centres.", "barriers": "Missed. The cross-sections' own had a value for only 11, which missed by 0.02 eV on average, or as much as their size. Of the 16 classical barriers on the curves, 8 were under 0.1 eV, and the rest were 0.12 to 2.3 eV. So a high barrier or a small cross-section here doesn't show that the real capture is slow."}, "known_error": "A random sample, of 69 levels of 25 defects, was repeated in HSE06 in a cell about twice as large, at one k-point. In gaps over 2 eV the levels moved by 0.3% of the gap on average, the relaxation energies by 1.5% of their mean and the barriers by 5% of theirs. In narrower gaps those were 1.3%, 7% and 27%, the last mostly in a few cases. Cross-sections typically moved under twofold, but at worst by over 10⁵ (in Ge). By the later, fuller set of those repeats, about one in nine distances between the minima, and one in seven Huang–Rhys factors, moved by 10% or more. Searching 26 crossings in all coordinates changed their barriers by about 20% of their mean, and lowered 5 by over 0.1 eV. In a small cell, VASP's HSE06 repeated 172 sums of the two relaxation energies to 0.3% of their mean in the wider gaps, and to 0.5% in the narrower. In one more it ended in another electronic state, and was 55% higher. A barrier that rests on an extended curve is rough. Searching 61 defects again, with three times the random moves, found a lower state at 7 of their 183 stable charges (4%).", "definitions": "Q is the mass-weighted distance along the straight line from the higher charge's minimum (x = 0) to the lower's (x = 1). A charge's relaxation energy is its energy at the other's structure above its own minimum. Its phonon energy is from the cell's curvature along Q about that minimum, and its Huang–Rhys factor counts the phonons in its relaxation. A barrier on the curves is the least classical energy at which the two states meet, with the carrier at its band's edge. Tunnelling or a crossing off the line can make a real activation energy far lower, and a repulsive centre's field adds to it. Marcus's is (released − λ)²/4λ, for the mean relaxation energy λ, where the two are within twofold. A capture is inverted if it releases more than the final charge's relaxation energy. Light's energies are vertical ones, between the level and that band's edge. They're given where they lie in the gap and both charges keep the carrier on the defect, and don't show that it glows. A width is at half height, for a Gaussian. It takes one vibration along the line for all those in the cell, and so is narrower than they would give wherever soft and stiff ones both take part. A cross-section is for direct capture by many phonons alone, into one final structure, and is the coefficient over √(3kT/m), with the density-of-states mass. It leaves out capture through excited or hydrogen-like states, other vibrations, Auger capture and light, so a real one can be far larger. The carrier is taken to be in its band, though many oxides trap holes by themselves. A host's atom between the sites, with an empty site beside it, has sometimes just swung aside by about 1 Å, with its bonds whole. A small v is a vacancy.", "notes_with_values_in_HSE06_unless_they_name_another_method": ["Some of these results are doubtful; see the notes after them."], "band_gap_eV": {"HSE06": 1.14, "DD-r²SCAN": 1.15, "HISS": 1.42, "r²SCAN": 0.77}, "level_above_valence_band_eV": {"HSE06": 0.32, "DD-r²SCAN": 0.26, "HISS": 0.53, "r²SCAN": 0.01}, "distance_between_the_minima_u½Å": {"HSE06": 0.29, "DD-r²SCAN": 0.28, "HISS": 0.28, "r²SCAN": 0.28}, "longest_move_of_an_atom_Å": {"HSE06": 0.01, "DD-r²SCAN": 0.01, "HISS": 0.01, "r²SCAN": 0.01}, "states": [{"charge": 2, "net_spin_μB": 0, "structure_in_HSE06": "One Zn lies between the sites, with 10 Si at 2.47 to 2.77 Å.", "relaxation_energy_eV": {"HSE06": 0.01, "DD-r²SCAN": 0.01, "HISS": 0.01, "r²SCAN": 0.01}, "phonon_energy_meV": {"HSE06": 33, "DD-r²SCAN": 34, "HISS": 35, "r²SCAN": 34}, "Huang_Rhys_factor": {"HSE06": 0.33, "DD-r²SCAN": 0.33, "HISS": 0.33, "r²SCAN": 0.31}}, {"charge": 1, "net_spin_μB": 1, "structure_in_HSE06": "One Zn lies between the sites, with 10 Si at 2.47 to 2.76 Å.", "relaxation_energy_eV": {"HSE06": 0.01, "DD-r²SCAN": 0.01, "HISS": 0.01, "r²SCAN": 0.01}, "phonon_energy_meV": {"HSE06": 33, "DD-r²SCAN": 34, "HISS": 35, "r²SCAN": 34}, "Huang_Rhys_factor": {"HSE06": 0.33, "DD-r²SCAN": 0.32, "HISS": 0.32, "r²SCAN": 0.31}}], "electron_capture": {"reaction": "Zn_Si–Si_i(+2) + e⁻ → Zn_Si–Si_i(+1)", "centre": "attractive", "energy_released_eV": {"HSE06": 0.82, "DD-r²SCAN": 0.89, "HISS": 0.89, "r²SCAN": 0.76}, "barrier_on_the_curves_eV": {"HSE06": "over 2.5", "DD-r²SCAN": "over 2.5", "HISS": "over 2.5", "r²SCAN": "over 2.5"}, "Marcus's_barrier_eV": {"HSE06": "over 2.5", "DD-r²SCAN": "over 2.5", "HISS": "over 2.5", "r²SCAN": "over 2.5"}, "emitted_light_eV": {"HSE06": 0.81, "DD-r²SCAN": 0.88, "HISS": 0.88, "r²SCAN": 0.75}, "its_width_at_0_K_eV": {"HSE06": 0.04, "DD-r²SCAN": 0.05, "HISS": 0.05, "r²SCAN": 0.04}, "absorbed_light_that_frees_the_carrier_eV": {"HSE06": 0.83, "DD-r²SCAN": 0.9, "HISS": 0.9, "r²SCAN": 0.77}, "doubts_on_the_cross_section": "In HSE06 the capture releases over three times its relaxation energy, where one vibration gives far too little, and other routes usually take over. An attractive centre often captures much faster through its hydrogen-like states.", "direct_multiphonon_cross_section_at_300_K_cm²": {"HSE06": "under 1e-24", "DD-r²SCAN": "under 1e-24", "HISS": "under 1e-24", "r²SCAN": "under 1e-24"}, "in_HSE06": {"coupling_eV_per_u½Å": 0.017, "coupling_taken_at": "Zn_Si–Si_i(+1)", "Sommerfeld_factor_at_300_K": 15.0}}, "hole_capture": {"reaction": "Zn_Si–Si_i(+1) + h⁺ → Zn_Si–Si_i(+2)", "centre": "repulsive", "energy_released_eV": {"HSE06": 0.32, "DD-r²SCAN": 0.26, "HISS": 0.53, "r²SCAN": 0.01}, "barrier_on_the_curves_eV": {"HSE06": 1.85, "DD-r²SCAN": 1.21, "HISS": "over 2.5", "r²SCAN": 0.0}, "Marcus's_barrier_eV": {"HSE06": 2.19, "DD-r²SCAN": 1.36, "HISS": "over 2.5", "r²SCAN": 0.0}, "emitted_light_eV": {"HSE06": 0.31, "DD-r²SCAN": 0.24, "HISS": 0.51}, "its_width_at_0_K_eV": {"HSE06": 0.05, "DD-r²SCAN": 0.05, "HISS": 0.05}, "absorbed_light_that_frees_the_carrier_eV": {"HSE06": 0.33, "DD-r²SCAN": 0.27, "HISS": 0.54}, "doubts_on_the_cross_section": "In HSE06 the capture releases over three times its relaxation energy, where one vibration gives far too little, and other routes usually take over.", "direct_multiphonon_cross_section_at_300_K_cm²": {"HSE06": "under 1e-24", "DD-r²SCAN": 7.7e-24, "HISS": "under 1e-24", "r²SCAN": 1e-19}, "in_HSE06": {"coupling_eV_per_u½Å": 0.0009, "coupling_taken_at": "Zn_Si–Si_i(+2)", "Sommerfeld_factor_at_300_K": 0.042}}, "agreement_between_methods": {"the_level_lies": {"in the gap's lower half": "HSE06, DD-r²SCAN, HISS and r²SCAN"}, "the_lower_barrier_on_the_curves_is": {"the hole's": "HSE06, DD-r²SCAN and r²SCAN", "neither, within 0.05 eV or both too high": "HISS"}, "the_electron's_capture_is": {"inverted": "HSE06, DD-r²SCAN, HISS and r²SCAN"}, "the_hole's_capture_is": {"inverted": "HSE06, DD-r²SCAN, HISS and r²SCAN"}, "range_of_λ_among_the_hybrids_as_percent_of_its_mean": 3}, "atoms_in_HSE06": {"orbital_that_takes_the_carrier": "By Löwdin's projections at x = 0.5 and one k-point, which can make like atoms differ, it has 25% on Zn1 (mostly s), 5% on Si16 (mostly p), 5% on Si14 (mostly p) and 5% on Si15 (mostly p), and 11% on the half of the atoms that is furthest from the defect.", "bonds_and_near_distances_that_change_most_Å_from_+2_to_+1": ["Si9–Zn1 2.770 → 2.763", "Si8–Zn1 2.769 → 2.762", "Si10–Zn1 2.770 → 2.764", "Si7–Zn1 2.769 → 2.762", "Si5–Zn1 2.767 → 2.761", "Si6–Zn1 2.768 → 2.762"], "columns": "atom | place at x = 0, in Å from the defect's middle | move to x = 1, in Å | moments at x = 0 and 1, in μB", "nearest_atoms": ["Zn1 | 0.00 0.00 0.00 | 0.00 0.00 0.00 | 0.00 0.17", "Si1 | -1.43 1.43 1.43 | 0.00 0.00 0.00 | 0.00 0.03", "Si2 | 1.43 1.43 -1.43 | 0.00 0.00 0.00 | 0.00 0.03", "Si3 | 1.43 -1.43 1.43 | 0.00 0.00 0.00 | 0.00 0.03", "Si4 | -1.43 -1.43 -1.43 | 0.00 0.00 0.00 | 0.00 0.03", "Si5 | 0.00 -2.77 0.00 | 0.00 0.01 0.00 | 0.00 0.02", "Si6 | 2.77 0.00 0.00 | -0.01 0.00 0.00 | 0.00 0.02", "Si7 | 0.00 0.00 -2.77 | 0.00 0.00 0.01 | 0.00 0.02", "Si8 | 0.00 0.00 2.77 | 0.00 0.00 -0.01 | 0.00 0.02", "Si9 | -2.77 0.00 0.00 | 0.01 0.00 0.00 | 0.00 0.02", "Si10 | 0.00 2.77 0.00 | 0.00 -0.01 0.00 | 0.00 0.02", "Si11 | -2.73 -2.73 2.73 | 0.01 0.01 -0.01 | 0.00 0.00", "Si12 | 2.73 2.73 2.73 | -0.01 -0.01 -0.01 | 0.00 0.00", "Si13 | -2.73 2.73 -2.73 | 0.01 -0.01 0.01 | 0.00 0.00", "Si14 | 2.79 2.79 -2.79 | 0.00 0.00 0.00 | 0.00 0.04", "Si15 | -2.79 -2.79 -2.79 | 0.00 0.00 0.00 | 0.00 0.04", "Si16 | -2.79 2.79 2.79 | 0.00 0.00 0.00 | 0.00 0.04"]}, "curves_in_HSE06": {"columns": "x | Q in u½Å | the cell's energy in eV above its own minimum, of Zn_Si–Si_i(+2) | of Zn_Si–Si_i(+1). Brackets mark a point that the curve leaves out, as one charge's electrons are changing their state there or before it, and a dash one that wasn't obtained.", "points": ["-15.32 | -4.39 | 2.600 | 2.906", "-11.25 | -3.22 | 1.400 | 1.636", "-7.37 | -2.11 | 0.600 | 0.764", "-3.56 | -1.02 | 0.140 | 0.227", "0.00 | 0.00 | 0.000 | 0.011", "0.50 | 0.14 | 0.003 | 0.003", "1.00 | 0.29 | 0.011 | 0.000", "4.58 | 1.31 | 0.231 | 0.140", "8.43 | 2.42 | 0.781 | 0.599", "12.37 | 3.55 | 1.677 | 1.399", "16.52 | 4.74 | 2.980 | 2.598"]}, "host_crystal": {"primitive_cell_Å": ["0.0000 2.7221 -2.7221", "-2.7221 -2.7221 0.0000", "0.0000 2.7221 2.7221"], "supercell_matrix": [[-3, -6, -3], [-3, 0, 3], [-3, 0, -3]], "nearest_image_Å": 16.3, "means_over_directions_in_HSE06": {"optical_permittivity": 11.22, "static_permittivity": 11.2}, "masses_of_one_band_and_valley_in_HSE06": {"electron": {"density_of_states": 0.32, "harmonic_mean": 0.26}, "hole": {"density_of_states": 0.57, "harmonic_mean": 0.22}}}, "notes_on_the_results": {"notes_with_values_in_HSE06_unless_they_name_another_method": ["In Zn_Si–Si_i(+2), Zn has left its site.", "In Zn_Si–Si_i(+1), Zn has left its site."]}, "run_times": ["HSE06 relaxation and search for lower electronic states in our DFT code, 3 runs (217 atoms): 25 to 30 s each on one H100.", "HSE06 in our DFT code: both charges' relaxations, the points of both curves, and the searches for lower electronic states (217 atoms): 216 s on one H100.", "HSE06 relaxation of the perfect supercell, and band edges in the primitive cell, in our DFT code (216 atoms): 23 s on one H200.", "HSE06 electron–phonon couplings with the band edges in our DFT code (217 atoms): 227 s on one H100.", "DD-r²SCAN in our DFT code: both charges' relaxations, the points of both curves, and the searches for lower electronic states (217 atoms): 359 s on one H100.", "DD-r²SCAN relaxation of the perfect supercell, and band edges in the primitive cell, in our DFT code (216 atoms): 19 s on one H200.", "HISS in our DFT code: both charges' relaxations, the points of both curves, and the searches for lower electronic states (217 atoms): 252 s on one H100.", "HISS relaxation of the perfect supercell, and band edges in the primitive cell, in our DFT code (216 atoms): 29 s on one H100.", "r²SCAN in our DFT code: both charges' relaxations, the points of both curves, and the searches for lower electronic states (217 atoms): 2,252 s on 32 vCPUs (AMD EPYC 9755).", "r²SCAN relaxation of the perfect supercell, and band edges in the primitive cell, in our DFT code (216 atoms): 34 s on 32 vCPUs (AMD EPYC)."]}